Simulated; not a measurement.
{"subject": "A step of wet etching: the Si–N bond of Si(OSiH₃)(NH₂)₂–NHSiH₃, attacked in water by HF with H₃PO₄, with 3 further water molecules", "context": "The cluster is a free molecule that stands for one site of silicon oxynitride, with no lattice to hold it. The etchant is met in hot phosphoric acid with a fluoride. Clusters and etchants are crossed systematically, so this needn't be a workable etch, and one step's rate isn't a film's etch rate.", "cluster_smiles": "N[Si:1](N)(O[SiH3])[NH:2][SiH3]", "etchant_smiles": "[FH:3].OP(O)(O)=O", "numbered_atoms": "1 is the centre, 2 leaves it, and 3 or an atom like it attacks. Protons on N, O, S and halogens are free to move, so the names are of the starting forms.", "total_charge": 0, "method": {"search": "A learned potential (OrbMol-v2), with a correction for the solvent that we fitted to DFT, searched at random for the complexes, intermediates and saddles, with protons passing directly or by way of the other molecules. It kept only paths on which the named etchant breaks the named bond, though a water may bind the centre too, and which leave the cluster's other bonds whole. So an attack by another of the molecules, on another bond or on a capping group may be faster. Most of that search ran on a quicker network that we taught to copy the potential, which then refined the lowest. All structures are closed shells, so no path by way of radicals, or of the solid's own electrons and holes, was searched.", "structures_and_vibrations": "B3LYP-D4 in PySCF, in a C-PCM continuum of water with SMD's radii (but at least 2 Å for metals), then converged the lowest candidates, followed each saddle downhill to both its ends by relaxations in short steps, and gave the vibrations, by differences of its forces. Its basis is def2-SVP on H to F, and def2-TZVP on heavier atoms without the main groups' f functions, with diffuse functions on N, chalcogens and halogens. Every structure, vibration and energy here is from DFT or beyond. ", "energies": "Final energies are single points by PySCF, in the def2-TZVPD basis with density fitting, in SMD's continuum of water at 25 °C, with SMD18's radii for Br and I and at least 2 Å for each metal. Elements past Kr have def2's scalar-relativistic core potentials, and there is no other relativity, no spin–orbit coupling and no counterpoise correction. The second continuum is C-PCM, with 1.2 times the van der Waals radii (1.32 Å for H, and at least 2.4 Å for metals) and no surface tensions. The values in a vacuum are on the same structures. There most ions with two or more negative charges don't bind their last electrons, which only the basis holds in. CCSD(T) is a composite estimate of its basis limit in a vacuum, with ωB97M-V's solvation energy added: Hartree–Fock in quadruple zeta, MP2's correlation extrapolated from triple and quadruple zeta (both by PySCF), and Psi4's DLPNO-CCSD(T) less its local MP2 in triple zeta, with its normal cut-offs, but for a tight one on pairs and looser ones on triples. The bases are jun-cc-pV(n+d)Z for H, B to F and Al to Cl, cc-pwCVnZ for the d block, and aug-cc-pwCVnZ less its highest diffuse shell for the heavier p block, with core potentials from Cu on. The d block's outer cores and the heavier p block's d shells are correlated, and other cores are frozen. On 14 small reactions of ours, the local approximation was 0.014 eV (0.6% of their mean size) from canonical CCSD(T) on average, and at most 0.04 eV (3%), and bound every complex a little too weakly.", "charges_and_bond_orders": "Charges, Wiberg's bond orders (both in intrinsic atomic orbitals) and frontier levels are ωB97M-V's in SMD. Atoms are numbered by their lines in that point's own structure, and angles are in degrees.", "free_energies": "A free energy adds to each method's energy the zero-point and thermal terms of a rigid rotor and harmonic oscillator, with Grimme's free-rotor entropy for soft modes, at 1 mol/L. Each state is the lowest arrangement that was found for it, with no symmetry number or entropy of conformers, so values are for one bond. Changes of conformer and of hydrogen bonds, the moves of protons away from an intermediate's centre or within the reactants' and products' complexes, and a metal's uptake of water are all taken to be fast.", "barriers_and_rates": "The barrier is the largest rise in free energy along the path, from the separate reactants, their complex, or any intermediate that is reached before that rise's top. B3LYP-D4, with estimated thermal terms, judges which minima off the path are so reached. But where such a minimum seemed deep enough to raise the barrier, and its way in lay within about 30 kJ/mol of that top, ωB97M-V at 25 °C settles it for all methods. Every method's barrier is along the path that is lowest by ωB97M-V, which needn't be its own lowest. Rates are Eyring's, with no tunnelling or recrossing. The continuum is that of pure water at 25 °C at every temperature, which is a rough stand-in for a hot or concentrated bath, and its own entropy is counted in the energy. Bringing molecules together costs a gas's entropy here, so a barrier from the separate reactants probably grows too fast with temperature, by roughly 15 kJ/mol in 100 K, and these rates give no reliable activation energy. One sort of minimum off the path doesn't count towards the barrier: one with another of the molecules on its centre, if breaking the named bond from there was found to be clearly easier than returning to the path."}, "known_errors": "These calculations missed their check against measurements, in every method. On 31 measured rates of molecules in water, ωB97M-V's barriers are 13 kJ/mol (17%) off on average, which is over a hundredfold in rate. It orders 49 of 53 clearly different pairs of molecules' rates rightly, but its differences are about as far off as the measured ones are large. Against 19 etch rates of Si, Ge and their compounds, each taken as one site's barrier, it's 27 kJ/mol (30%) off, and orders only 16 of 21 clear pairs rightly, so it doesn't predict selectivities. Its 22 activation energies are 30 kJ/mol (51%) too low on average. No molecule tested an oxidation, fluoride's attack on Si, or any bond of Si or Ge but Si–O, and nothing tested HfO₂, ZrO₂, a low-k film or any III–V compound but AlN. For Si–N bonds, ωB97M-V's barriers are 38 kJ/mol (40%) too low on average against six etch rates of silicon nitride, and they wrongly make it faster than silica in dilute HF. In our own tests, three new searches in place of the one, with an earlier and less thorough way of following them up, moved 102 barriers by 4 kJ/mol (6%) on average, 13 of them by over 10, and by at most 26. Converging and vibrating the structures again in a triple-zeta basis on every atom moved 21 smaller cases' barriers by 1.2 kJ/mol (1.4%) on average, and by at most 4. The forces leave out the grid's response. Adding it, on a finer grid, moved 34 structures' free energies by 0.3 kJ/mol on average (0.4% of a typical barrier), and by at most 3.", "separate_reactants": {"about": "The zero of every level is the cluster alone at 1 mol/L, and the etchant together with its waters at 1 mol/L, each in the continuum. That leaves out the coming together of HF and H₃PO₄ from a dilute bath, whose free energy is +3 kJ/mol by ωB97M-V at 1 mol/L, from three waters round each.", "cluster": {"centre": "Si2", "centre's_charge": 1.8, "centre's_neighbours": [{"atoms": "Si2–N4", "group": "NH(Si), which leaves", "length_ang": 1.722, "bond_order": 0.75, "charge": -1.2, "hydrogen_bonds_accepted": 0}, {"atoms": "Si2–N1", "group": "NH₂", "length_ang": 1.71, "bond_order": 0.82, "charge": -1.06, "hydrogen_bonds_accepted": 0, "angle_from_the_leaving_atom": 120}, {"atoms": "Si2–N3", "group": "NH₂", "length_ang": 1.702, "bond_order": 0.84, "charge": -1.05, "hydrogen_bonds_accepted": 0, "angle_from_the_leaving_atom": 108}, {"atoms": "Si2–O6", "group": "O(Si)", "length_ang": 1.654, "bond_order": 0.67, "charge": -1.02, "hydrogen_bonds_accepted": 0, "angle_from_the_leaving_atom": 101}], "highest_filled_eV": -9.398, "lowest_empty_eV": 0.854}, "etchant_with_its_waters": {"molecules": "H₃PO₄ + HF + 3 H₂O", "highest_filled_eV": -11.449}}, "mechanism": "associative: the centre takes a new group, and the bond breaks afterwards", "lowest_path_found": [{"point": "saddle 1", "what": "Between the two ends of its descents, Si2–F8 forms.", "unstable_mode_per_cm": "102i", "that_mode_mostly_changes": ["Si2–F8"], "free_energy_at_25_C_kJ_per_mol": {"ωB97M-V": 1.1, "PBE0-D3(BJ)": 1.1, "r²SCAN-D4": -4.2, "LC-ωPBE-D3(BJ)": -2.9, "ωB97M-V in C-PCM": 12.1}, "energy_without_thermal_terms_by_ωB97M-V_kJ_per_mol": -69.7, "centre": "Si2", "centre's_charge": 1.81, "centre's_neighbours": [{"atoms": "Si2–N6", "group": "NH(Si), which leaves", "length_ang": 1.701, "bond_order": 0.81, "charge": -1.19, "hydrogen_bonds_accepted": 0}, {"atoms": "Si2–N1", "group": "NH₃", "length_ang": 1.842, "bond_order": 0.54, "charge": -0.78, "hydrogen_bonds_accepted": 0, "angle_from_the_leaving_atom": 110}, {"atoms": "Si2–N3", "group": "NH₂", "length_ang": 1.689, "bond_order": 0.88, "charge": -1.04, "hydrogen_bonds_accepted": 0, "angle_from_the_leaving_atom": 127}, {"atoms": "Si2–O4", "group": "O(Si)", "length_ang": 1.645, "bond_order": 0.69, "charge": -1.01, "hydrogen_bonds_accepted": 0, "angle_from_the_leaving_atom": 101}, {"atoms": "Si2–F8", "group": "F", "length_ang": 2.422, "bond_order": 0.13, "charge": -0.64, "hydrogen_bonds_accepted": 2, "angle_from_the_leaving_atom": 79}]}, {"point": "intermediate 1", "what": "an adduct", "molecules": "Si₃H₁₂N₃OF + H₃PO₄ + 3 H₂O", "free_energy_at_25_C_kJ_per_mol": {"ωB97M-V": -46.0, "PBE0-D3(BJ)": -50.6, "r²SCAN-D4": -56.6, "LC-ωPBE-D3(BJ)": -51.1, "ωB97M-V in C-PCM": -37.4}, "energy_without_thermal_terms_by_ωB97M-V_kJ_per_mol": -129.3, "centre": "Si2", "centre's_charge": 1.81, "centre's_neighbours": [{"atoms": "Si2–N6", "group": "NH(Si), which leaves", "length_ang": 1.754, "bond_order": 0.73, "charge": -1.15, "hydrogen_bonds_accepted": 1}, {"atoms": "Si2–N1", "group": "NH₃", "length_ang": 1.983, "bond_order": 0.43, "charge": -0.77, "hydrogen_bonds_accepted": 0, "angle_from_the_leaving_atom": 90}, {"atoms": "Si2–N3", "group": "NH₂", "length_ang": 1.767, "bond_order": 0.71, "charge": -0.97, "hydrogen_bonds_accepted": 1, "angle_from_the_leaving_atom": 121}, {"atoms": "Si2–O4", "group": "O(Si)", "length_ang": 1.66, "bond_order": 0.69, "charge": -1.01, "hydrogen_bonds_accepted": 0, "angle_from_the_leaving_atom": 119}, {"atoms": "Si2–F8", "group": "F", "length_ang": 1.719, "bond_order": 0.48, "charge": -0.62, "hydrogen_bonds_accepted": 0, "angle_from_the_leaving_atom": 90}]}, {"point": "saddle 2", "what": "Between the two ends of its descents, H28 moves from O13 to N3.", "unstable_mode_per_cm": "328i", "that_mode_mostly_changes": ["N3–H28", "O13–H28"], "free_energy_at_25_C_kJ_per_mol": {"ωB97M-V": -47.0, "PBE0-D3(BJ)": -53.1, "r²SCAN-D4": -59.8, "LC-ωPBE-D3(BJ)": -53.2, "ωB97M-V in C-PCM": -37.8}, "energy_without_thermal_terms_by_ωB97M-V_kJ_per_mol": -127.7, "note": "By ωB97M-V, with the thermal terms, it lies under a neighbouring minimum, and so is no barrier from that side.", "centre": "Si2", "centre's_charge": 1.81, "centre's_neighbours": [{"atoms": "Si2–N6", "group": "NH(Si), which leaves", "length_ang": 1.749, "bond_order": 0.74, "charge": -1.16, "hydrogen_bonds_accepted": 1}, {"atoms": "Si2–N1", "group": "NH₃", "length_ang": 1.98, "bond_order": 0.43, "charge": -0.77, "hydrogen_bonds_accepted": 0, "angle_from_the_leaving_atom": 90}, {"atoms": "Si2–N3", "group": "NH₂", "length_ang": 1.78, "bond_order": 0.68, "charge": -0.94, "hydrogen_bonds_accepted": 1, "angle_from_the_leaving_atom": 121}, {"atoms": "Si2–O4", "group": "O(Si)", "length_ang": 1.657, "bond_order": 0.7, "charge": -1.01, "hydrogen_bonds_accepted": 0, "angle_from_the_leaving_atom": 121}, {"atoms": "Si2–F8", "group": "F", "length_ang": 1.718, "bond_order": 0.48, "charge": -0.62, "hydrogen_bonds_accepted": 0, "angle_from_the_leaving_atom": 90}], "other_changing_bonds": [{"atoms": "N3–H28", "length_ang": 1.438, "bond_order": 0.3}, {"atoms": "O13–H28", "length_ang": 1.113, "bond_order": 0.53}]}, {"point": "intermediate 2", "what": "an adduct", "molecules": "Si₃H₁₃N₃OF⁺ + H₂PO₄⁻ + 3 H₂O", "free_energy_at_25_C_kJ_per_mol": {"ωB97M-V": -73.7, "PBE0-D3(BJ)": -72.3, "r²SCAN-D4": -78.3, "LC-ωPBE-D3(BJ)": -77.2, "ωB97M-V in C-PCM": -62.6}, "energy_without_thermal_terms_by_ωB97M-V_kJ_per_mol": -163.9, "centre": "Si2", "centre's_charge": 1.83, "centre's_neighbours": [{"atoms": "Si2–N6", "group": "NH(Si), which leaves", "length_ang": 1.71, "bond_order": 0.83, "charge": -1.17, "hydrogen_bonds_accepted": 0}, {"atoms": "Si2–N1", "group": "NH₃", "length_ang": 1.947, "bond_order": 0.46, "charge": -0.78, "hydrogen_bonds_accepted": 0, "angle_from_the_leaving_atom": 92}, {"atoms": "Si2–N3", "group": "NH₃", "length_ang": 1.852, "bond_order": 0.55, "charge": -0.8, "hydrogen_bonds_accepted": 0, "angle_from_the_leaving_atom": 120}, {"atoms": "Si2–O4", "group": "O(Si)", "length_ang": 1.651, "bond_order": 0.71, "charge": -1.01, "hydrogen_bonds_accepted": 0, "angle_from_the_leaving_atom": 126}, {"atoms": "Si2–F8", "group": "F", "length_ang": 1.712, "bond_order": 0.49, "charge": -0.62, "hydrogen_bonds_accepted": 0, "angle_from_the_leaving_atom": 92}]}, {"point": "saddle 3", "what": "Between the two ends of its descents, Si2–O14 forms.", "unstable_mode_per_cm": "78i", "that_mode_mostly_changes": ["Si2–O14"], "free_energy_at_25_C_kJ_per_mol": {"ωB97M-V": -37.8, "PBE0-D3(BJ)": -33.5, "r²SCAN-D4": -41.2, "LC-ωPBE-D3(BJ)": -40.3, "ωB97M-V in C-PCM": -24.2}, "energy_without_thermal_terms_by_ωB97M-V_kJ_per_mol": -128.2, "centre": "Si2", "centre's_charge": 1.82, "centre's_neighbours": [{"atoms": "Si2–N6", "group": "NH(Si), which leaves", "length_ang": 1.76, "bond_order": 0.73, "charge": -1.15, "hydrogen_bonds_accepted": 1}, {"atoms": "Si2–N1", "group": "NH₃", "length_ang": 1.913, "bond_order": 0.5, "charge": -0.78, "hydrogen_bonds_accepted": 0, "angle_from_the_leaving_atom": 90}, {"atoms": "Si2–N3", "group": "NH₃", "length_ang": 1.912, "bond_order": 0.51, "charge": -0.76, "hydrogen_bonds_accepted": 0, "angle_from_the_leaving_atom": 154}, {"atoms": "Si2–O4", "group": "O(Si)", "length_ang": 1.65, "bond_order": 0.69, "charge": -1.02, "hydrogen_bonds_accepted": 0, "angle_from_the_leaving_atom": 110}, {"atoms": "Si2–F8", "group": "F", "length_ang": 1.681, "bond_order": 0.53, "charge": -0.61, "hydrogen_bonds_accepted": 0, "angle_from_the_leaving_atom": 90}, {"atoms": "Si2–O14", "group": "OH₂", "length_ang": 2.816, "bond_order": 0.08, "charge": -0.79, "hydrogen_bonds_accepted": 0, "angle_from_the_leaving_atom": 85}]}, {"point": "intermediate 3", "what": "an adduct", "molecules": "Si₃H₁₅N₃O₂F⁺ + H₂PO₄⁻ + 2 H₂O", "free_energy_at_25_C_kJ_per_mol": {"ωB97M-V": -69.4, "PBE0-D3(BJ)": -65.1, "r²SCAN-D4": -73.7, "LC-ωPBE-D3(BJ)": -74.2, "ωB97M-V in C-PCM": -53.0}, "energy_without_thermal_terms_by_ωB97M-V_kJ_per_mol": -162.3, "centre": "Si2", "centre's_charge": 1.79, "centre's_neighbours": [{"atoms": "Si2–N6", "group": "NH(Si), which leaves", "length_ang": 1.77, "bond_order": 0.68, "charge": -1.2, "hydrogen_bonds_accepted": 0}, {"atoms": "Si2–N1", "group": "NH₃", "length_ang": 1.953, "bond_order": 0.46, "charge": -0.75, "hydrogen_bonds_accepted": 0, "angle_from_the_leaving_atom": 95}, {"atoms": "Si2–N3", "group": "NH₃", "length_ang": 1.954, "bond_order": 0.45, "charge": -0.75, "hydrogen_bonds_accepted": 0, "angle_from_the_leaving_atom": 93}, {"atoms": "Si2–O4", "group": "O(Si)", "length_ang": 1.711, "bond_order": 0.59, "charge": -1.02, "hydrogen_bonds_accepted": 0, "angle_from_the_leaving_atom": 92}, {"atoms": "Si2–F8", "group": "F", "length_ang": 1.741, "bond_order": 0.46, "charge": -0.6, "hydrogen_bonds_accepted": 1, "angle_from_the_leaving_atom": 176}, {"atoms": "Si2–O14", "group": "OH₂", "length_ang": 1.854, "bond_order": 0.45, "charge": -0.72, "hydrogen_bonds_accepted": 0, "angle_from_the_leaving_atom": 91}]}, {"point": "saddle 4", "what": "Between the two ends of its descents, H30 moves from O12 to N6 and H32 moves from O14 to O13.", "unstable_mode_per_cm": "636i", "that_mode_mostly_changes": ["N6–H30", "O12–H30"], "free_energy_at_25_C_kJ_per_mol": {"ωB97M-V": -57.0, "PBE0-D3(BJ)": -58.8, "r²SCAN-D4": -70.9, "LC-ωPBE-D3(BJ)": -66.3, "ωB97M-V in C-PCM": -42.4}, "energy_without_thermal_terms_by_ωB97M-V_kJ_per_mol": -148.6, "centre": "Si2", "centre's_charge": 1.79, "centre's_neighbours": [{"atoms": "Si2–N6", "group": "NH(Si), which leaves", "length_ang": 1.848, "bond_order": 0.59, "charge": -1.08, "hydrogen_bonds_accepted": 1}, {"atoms": "Si2–N1", "group": "NH₃", "length_ang": 1.94, "bond_order": 0.48, "charge": -0.77, "hydrogen_bonds_accepted": 0, "angle_from_the_leaving_atom": 92}, {"atoms": "Si2–N3", "group": "NH₃", "length_ang": 1.958, "bond_order": 0.46, "charge": -0.75, "hydrogen_bonds_accepted": 0, "angle_from_the_leaving_atom": 175}, {"atoms": "Si2–O4", "group": "O(Si)", "length_ang": 1.701, "bond_order": 0.61, "charge": -1.03, "hydrogen_bonds_accepted": 0, "angle_from_the_leaving_atom": 97}, {"atoms": "Si2–F8", "group": "F", "length_ang": 1.69, "bond_order": 0.51, "charge": -0.62, "hydrogen_bonds_accepted": 0, "angle_from_the_leaving_atom": 92}, {"atoms": "Si2–O14", "group": "OH₂", "length_ang": 1.881, "bond_order": 0.43, "charge": -0.72, "hydrogen_bonds_accepted": 0, "angle_from_the_leaving_atom": 92}], "other_changing_bonds": [{"atoms": "N6–H30", "length_ang": 1.405, "bond_order": 0.33}, {"atoms": "O12–H30", "length_ang": 1.138, "bond_order": 0.51}, {"atoms": "O13–H32", "length_ang": 1.494, "bond_order": 0.2}, {"atoms": "O14–H32", "length_ang": 1.035, "bond_order": 0.63}]}, {"point": "intermediate 4", "what": "an adduct", "molecules": "Si₃H₁₅N₃O₂F⁺ + H₂PO₄⁻ + 2 H₂O", "free_energy_at_25_C_kJ_per_mol": {"ωB97M-V": -107.1, "PBE0-D3(BJ)": -104.4, "r²SCAN-D4": -112.4, "LC-ωPBE-D3(BJ)": -116.3, "ωB97M-V in C-PCM": -90.9}, "energy_without_thermal_terms_by_ωB97M-V_kJ_per_mol": -211.0, "centre": "Si2", "centre's_charge": 1.8, "centre's_neighbours": [{"atoms": "Si2–N6", "group": "NH₂(Si), which leaves", "length_ang": 1.956, "bond_order": 0.46, "charge": -0.92, "hydrogen_bonds_accepted": 0}, {"atoms": "Si2–N1", "group": "NH₃", "length_ang": 1.928, "bond_order": 0.48, "charge": -0.77, "hydrogen_bonds_accepted": 0, "angle_from_the_leaving_atom": 90}, {"atoms": "Si2–N3", "group": "NH₃", "length_ang": 1.952, "bond_order": 0.46, "charge": -0.75, "hydrogen_bonds_accepted": 0, "angle_from_the_leaving_atom": 179}, {"atoms": "Si2–O4", "group": "O(Si)", "length_ang": 1.717, "bond_order": 0.6, "charge": -1.04, "hydrogen_bonds_accepted": 0, "angle_from_the_leaving_atom": 90}, {"atoms": "Si2–F8", "group": "F", "length_ang": 1.702, "bond_order": 0.5, "charge": -0.61, "hydrogen_bonds_accepted": 0, "angle_from_the_leaving_atom": 91}, {"atoms": "Si2–O14", "group": "OH", "length_ang": 1.742, "bond_order": 0.58, "charge": -0.88, "hydrogen_bonds_accepted": 1, "angle_from_the_leaving_atom": 91}]}, {"point": "saddle 5", "what": "Between the two ends of its descents, Si2–N6 breaks.", "unstable_mode_per_cm": "49i", "that_mode_mostly_changes": ["Si2–N6"], "free_energy_at_25_C_kJ_per_mol": {"ωB97M-V": -76.2, "PBE0-D3(BJ)": -69.3, "r²SCAN-D4": -79.7, "LC-ωPBE-D3(BJ)": -77.2, "ωB97M-V in C-PCM": -58.8}, "energy_without_thermal_terms_by_ωB97M-V_kJ_per_mol": -160.8, "centre": "Si2", "centre's_charge": 1.9, "centre's_neighbours": [{"atoms": "Si2–N6", "group": "NH₂(Si), which leaves", "length_ang": 3.131, "bond_order": 0.05, "charge": -1.03, "hydrogen_bonds_accepted": 0}, {"atoms": "Si2–N1", "group": "NH₃", "length_ang": 1.932, "bond_order": 0.48, "charge": -0.76, "hydrogen_bonds_accepted": 0, "angle_from_the_leaving_atom": 81}, {"atoms": "Si2–N3", "group": "NH₃", "length_ang": 1.881, "bond_order": 0.52, "charge": -0.77, "hydrogen_bonds_accepted": 0, "angle_from_the_leaving_atom": 87}, {"atoms": "Si2–O4", "group": "O(Si)", "length_ang": 1.639, "bond_order": 0.7, "charge": -1.02, "hydrogen_bonds_accepted": 0, "angle_from_the_leaving_atom": 174}, {"atoms": "Si2–F8", "group": "F", "length_ang": 1.644, "bond_order": 0.58, "charge": -0.59, "hydrogen_bonds_accepted": 0, "angle_from_the_leaving_atom": 70}, {"atoms": "Si2–O14", "group": "OH", "length_ang": 1.676, "bond_order": 0.69, "charge": -0.87, "hydrogen_bonds_accepted": 1, "angle_from_the_leaving_atom": 72}]}, {"point": "the products' complex", "molecules": "Si₂H₁₀N₂O₂F⁺ + HPO₄²⁻ + SiH₆N⁺ + 2 H₂O", "free_energy_at_25_C_kJ_per_mol": {"ωB97M-V": -87.8, "PBE0-D3(BJ)": -89.1, "r²SCAN-D4": -98.4, "LC-ωPBE-D3(BJ)": -94.8, "ωB97M-V in C-PCM": -57.8}, "energy_without_thermal_terms_by_ωB97M-V_kJ_per_mol": -176.6, "centre": "Si2", "centre's_charge": 1.9, "centre's_neighbours": [{"atoms": "Si2–N6", "group": "NH₃(Si), which leaves", "length_ang": 4.846, "bond_order": 0, "charge": -0.8, "hydrogen_bonds_accepted": 0}, {"atoms": "Si2–N1", "group": "NH₃", "length_ang": 1.913, "bond_order": 0.49, "charge": -0.77, "hydrogen_bonds_accepted": 0}, {"atoms": "Si2–N3", "group": "NH₃", "length_ang": 1.945, "bond_order": 0.45, "charge": -0.76, "hydrogen_bonds_accepted": 0}, {"atoms": "Si2–O4", "group": "O(Si)", "length_ang": 1.641, "bond_order": 0.69, "charge": -1.02, "hydrogen_bonds_accepted": 0}, {"atoms": "Si2–F8", "group": "F", "length_ang": 1.64, "bond_order": 0.58, "charge": -0.6, "hydrogen_bonds_accepted": 0}, {"atoms": "Si2–O14", "group": "OH", "length_ang": 1.628, "bond_order": 0.79, "charge": -0.94, "hydrogen_bonds_accepted": 0}]}], "no_reactants'_complex": "By ωB97M-V at 25 °C, the lowest that was found lies above both the separate reactants and a saddle or held point that leads on from it, so it's left out, and the path starts from the separate reactants.", "another_path": {"mechanism": "associative: the centre takes a new group, and the bond breaks afterwards", "points": [{"point": "saddle 6", "what": "Between the two ends of its descents, Si2–O13 forms.", "unstable_mode_per_cm": "67i", "that_mode_mostly_changes": ["Si2–O13"], "free_energy_at_25_C_kJ_per_mol": {"ωB97M-V": 17.7, "PBE0-D3(BJ)": 11.6, "r²SCAN-D4": 9.6, "LC-ωPBE-D3(BJ)": 9.2, "ωB97M-V in C-PCM": 28.2}, "energy_without_thermal_terms_by_ωB97M-V_kJ_per_mol": -64.0, "centre": "Si2", "centre's_charge": 1.85, "centre's_neighbours": [{"atoms": "Si2–N6", "group": "NH(Si), which leaves", "length_ang": 1.673, "bond_order": 0.89, "charge": -1.18, "hydrogen_bonds_accepted": 0}, {"atoms": "Si2–N1", "group": "NH₃", "length_ang": 1.806, "bond_order": 0.6, "charge": -0.81, "hydrogen_bonds_accepted": 0, "angle_from_the_leaving_atom": 117}, {"atoms": "Si2–N3", "group": "NH₃", "length_ang": 1.804, "bond_order": 0.62, "charge": -0.81, "hydrogen_bonds_accepted": 0, "angle_from_the_leaving_atom": 115}, {"atoms": "Si2–O4", "group": "O(Si)", "length_ang": 1.611, "bond_order": 0.76, "charge": -1.0, "hydrogen_bonds_accepted": 0, "angle_from_the_leaving_atom": 107}, {"atoms": "Si2–O13", "group": "O(P)", "length_ang": 2.65, "bond_order": 0.1, "charge": -1.09, "hydrogen_bonds_accepted": 0, "angle_from_the_leaving_atom": 84}]}, {"point": "intermediate 5", "what": "an adduct", "molecules": "Si₃H₁₄PN₃O₅ + HF + 3 H₂O", "free_energy_at_25_C_kJ_per_mol": {"ωB97M-V": -54.2, "PBE0-D3(BJ)": -58.2, "r²SCAN-D4": -58.7, "LC-ωPBE-D3(BJ)": -62.8, "ωB97M-V in C-PCM": -41.2}, "energy_without_thermal_terms_by_ωB97M-V_kJ_per_mol": -145.5, "centre": "Si2", "centre's_charge": 1.8, "centre's_neighbours": [{"atoms": "Si2–N6", "group": "NH(Si), which leaves", "length_ang": 1.718, "bond_order": 0.82, "charge": -1.18, "hydrogen_bonds_accepted": 0}, {"atoms": "Si2–N1", "group": "NH₃", "length_ang": 1.959, "bond_order": 0.46, "charge": -0.76, "hydrogen_bonds_accepted": 0, "angle_from_the_leaving_atom": 91}, {"atoms": "Si2–N3", "group": "NH₃", "length_ang": 1.956, "bond_order": 0.46, "charge": -0.77, "hydrogen_bonds_accepted": 0, "angle_from_the_leaving_atom": 92}, {"atoms": "Si2–O4", "group": "O(Si)", "length_ang": 1.641, "bond_order": 0.69, "charge": -1.01, "hydrogen_bonds_accepted": 0, "angle_from_the_leaving_atom": 122}, {"atoms": "Si2–O13", "group": "O(P)", "length_ang": 1.672, "bond_order": 0.63, "charge": -0.99, "hydrogen_bonds_accepted": 0, "angle_from_the_leaving_atom": 119}]}, {"point": "saddle 7", "what": "Between the two ends of its descents, Si2–F8 forms and H37 moves from F8 to O15.", "unstable_mode_per_cm": "103i", "that_mode_mostly_changes": ["Si2–F8", "F8–H37", "O15–H37"], "free_energy_at_25_C_kJ_per_mol": {"ωB97M-V": -25.4, "PBE0-D3(BJ)": -28.1, "r²SCAN-D4": -34.6, "LC-ωPBE-D3(BJ)": -35.4, "ωB97M-V in C-PCM": -13.4}, "energy_without_thermal_terms_by_ωB97M-V_kJ_per_mol": -112.2, "centre": "Si2", "centre's_charge": 1.77, "centre's_neighbours": [{"atoms": "Si2–N6", "group": "NH(Si), which leaves", "length_ang": 1.739, "bond_order": 0.77, "charge": -1.16, "hydrogen_bonds_accepted": 0}, {"atoms": "Si2–N1", "group": "NH₃", "length_ang": 1.954, "bond_order": 0.46, "charge": -0.76, "hydrogen_bonds_accepted": 0, "angle_from_the_leaving_atom": 90}, {"atoms": "Si2–N3", "group": "NH₃", "length_ang": 1.909, "bond_order": 0.52, "charge": -0.76, "hydrogen_bonds_accepted": 0, "angle_from_the_leaving_atom": 156}, {"atoms": "Si2–O4", "group": "O(Si)", "length_ang": 1.664, "bond_order": 0.66, "charge": -1.02, "hydrogen_bonds_accepted": 0, "angle_from_the_leaving_atom": 109}, {"atoms": "Si2–F8", "group": "F", "length_ang": 2.579, "bond_order": 0.1, "charge": -0.63, "hydrogen_bonds_accepted": 1, "angle_from_the_leaving_atom": 85}, {"atoms": "Si2–O12", "group": "O(P)", "length_ang": 1.721, "bond_order": 0.57, "charge": -0.97, "hydrogen_bonds_accepted": 0, "angle_from_the_leaving_atom": 89}], "other_changing_bonds": [{"atoms": "F8–H37", "length_ang": 1.163, "bond_order": 0.39}, {"atoms": "O15–H37", "length_ang": 1.188, "bond_order": 0.44}]}, {"point": "intermediate 6", "what": "an adduct", "molecules": "Si₃H₁₅PN₃O₅F + 3 H₂O", "free_energy_at_25_C_kJ_per_mol": {"ωB97M-V": -82.2, "PBE0-D3(BJ)": -80.9, "r²SCAN-D4": -87.1, "LC-ωPBE-D3(BJ)": -89.9, "ωB97M-V in C-PCM": -78.0}, "energy_without_thermal_terms_by_ωB97M-V_kJ_per_mol": -179.7, "centre": "Si2", "centre's_charge": 1.77, "centre's_neighbours": [{"atoms": "Si2–N6", "group": "NH(Si), which leaves", "length_ang": 1.82, "bond_order": 0.63, "charge": -1.15, "hydrogen_bonds_accepted": 1}, {"atoms": "Si2–N1", "group": "NH₃", "length_ang": 1.965, "bond_order": 0.46, "charge": -0.75, "hydrogen_bonds_accepted": 0, "angle_from_the_leaving_atom": 178}, {"atoms": "Si2–N3", "group": "NH₃", "length_ang": 1.951, "bond_order": 0.47, "charge": -0.75, "hydrogen_bonds_accepted": 0, "angle_from_the_leaving_atom": 91}, {"atoms": "Si2–O4", "group": "O(Si)", "length_ang": 1.756, "bond_order": 0.55, "charge": -1.0, "hydrogen_bonds_accepted": 1, "angle_from_the_leaving_atom": 94}, {"atoms": "Si2–F8", "group": "F", "length_ang": 1.714, "bond_order": 0.48, "charge": -0.62, "hydrogen_bonds_accepted": 0, "angle_from_the_leaving_atom": 94}, {"atoms": "Si2–O13", "group": "O(P)", "length_ang": 1.785, "bond_order": 0.5, "charge": -0.98, "hydrogen_bonds_accepted": 0, "angle_from_the_leaving_atom": 95}]}, {"point": "saddle 8", "what": "Between the two ends of its descents, Si2–O13 breaks.", "unstable_mode_per_cm": "67i", "that_mode_mostly_changes": ["Si2–O13"], "free_energy_at_25_C_kJ_per_mol": {"ωB97M-V": -47.6, "PBE0-D3(BJ)": -39.8, "r²SCAN-D4": -49.6, "LC-ωPBE-D3(BJ)": -48.7, "ωB97M-V in C-PCM": -36.5}, "energy_without_thermal_terms_by_ωB97M-V_kJ_per_mol": -139.5, "centre": "Si2", "centre's_charge": 1.8, "centre's_neighbours": [{"atoms": "Si2–N6", "group": "NH(Si), which leaves", "length_ang": 1.74, "bond_order": 0.73, "charge": -1.2, "hydrogen_bonds_accepted": 0}, {"atoms": "Si2–N1", "group": "NH₃", "length_ang": 1.922, "bond_order": 0.49, "charge": -0.76, "hydrogen_bonds_accepted": 0, "angle_from_the_leaving_atom": 95}, {"atoms": "Si2–N3", "group": "NH₃", "length_ang": 1.918, "bond_order": 0.5, "charge": -0.75, "hydrogen_bonds_accepted": 0, "angle_from_the_leaving_atom": 100}, {"atoms": "Si2–O4", "group": "O(Si)", "length_ang": 1.679, "bond_order": 0.66, "charge": -1.01, "hydrogen_bonds_accepted": 0, "angle_from_the_leaving_atom": 108}, {"atoms": "Si2–F8", "group": "F", "length_ang": 1.685, "bond_order": 0.52, "charge": -0.61, "hydrogen_bonds_accepted": 0, "angle_from_the_leaving_atom": 95}, {"atoms": "Si2–O13", "group": "O(P)", "length_ang": 2.46, "bond_order": 0.16, "charge": -1.01, "hydrogen_bonds_accepted": 1, "angle_from_the_leaving_atom": 172}]}, "intermediate 2", "saddle 3", "intermediate 3", "saddle 4", "intermediate 4", "saddle 5", "the products' complex"]}, "other_minima": [{"point": "intermediate 7", "what": "an adduct", "molecules": "Si₃H₁₅PN₃O₅F + 3 H₂O", "free_energy_at_25_C_kJ_per_mol": {"ωB97M-V": -118.9, "PBE0-D3(BJ)": -113.9, "r²SCAN-D4": -119.0, "LC-ωPBE-D3(BJ)": -128.2, "ωB97M-V in C-PCM": -105.8}, "energy_without_thermal_terms_by_ωB97M-V_kJ_per_mol": -224.2, "centre": "Si2", "centre's_charge": 1.79, "centre's_neighbours": [{"atoms": "Si2–N6", "group": "NH₂(Si), which leaves", "length_ang": 1.935, "bond_order": 0.48, "charge": -0.93, "hydrogen_bonds_accepted": 0}, {"atoms": "Si2–N1", "group": "NH₃", "length_ang": 1.946, "bond_order": 0.48, "charge": -0.75, "hydrogen_bonds_accepted": 0, "angle_from_the_leaving_atom": 177}, {"atoms": "Si2–N3", "group": "NH₃", "length_ang": 1.937, "bond_order": 0.49, "charge": -0.76, "hydrogen_bonds_accepted": 0, "angle_from_the_leaving_atom": 90}, {"atoms": "Si2–O4", "group": "O(Si)", "length_ang": 1.737, "bond_order": 0.57, "charge": -1.0, "hydrogen_bonds_accepted": 1, "angle_from_the_leaving_atom": 92}, {"atoms": "Si2–F8", "group": "F", "length_ang": 1.696, "bond_order": 0.51, "charge": -0.63, "hydrogen_bonds_accepted": 0, "angle_from_the_leaving_atom": 90}, {"atoms": "Si2–O13", "group": "O(P)", "length_ang": 1.732, "bond_order": 0.56, "charge": -1.0, "hydrogen_bonds_accepted": 0, "angle_from_the_leaving_atom": 88}]}], "net_reaction": {"about": "That bond's reaction with the neutral reagent, between separate molecules in the continuum with no explicit water, each at 1 mol/L but for water, which is pure. Against eight measured equilibria, ωB97M-V's net reactions are 28 kJ/mol (109%) too favourable for the four in which HF replaces a borate's OH, and 6 (47%) off on average for the rest. Against the NBS tables (Wagman et al., J. Phys. Chem. Ref. Data 11, Suppl. 2, 1982), ωB97M-V in SMD hydrates a lone HF 14 kJ/mol (43%) too weakly, and a water 4 kJ/mol (16%) too strongly, which by itself makes the side with HF too high.", "smiles": "F + N[Si](N)(N[SiH3])O[SiH3] >> N[SiH3] + N[Si](N)(F)O[SiH3]", "free_energy_at_25_C_kJ_per_mol": {"ωB97M-V": -80.5, "PBE0-D3(BJ)": -75.7, "r²SCAN-D4": -84.8, "LC-ωPBE-D3(BJ)": -74.9, "CCSD(T)": -79.5, "ωB97M-V in C-PCM": -81.0}, "energy_without_thermal_terms_by_ωB97M-V_kJ_per_mol": -72.7}, "other_saddles_or_held_points": {"about": "These are the structures' own B3LYP-D4 energies, with no thermal terms, above the separate reactants. None is on the paths above.", "list": [{"between": ["intermediate 7", "intermediate 6"], "is_a_saddle": true, "energy_kJ_per_mol": -152.8, "changing_bonds_ang": ["N–H 1.50", "O–H 1.26", "O–H 1.16", "O–H 1.09"]}, {"between": ["intermediate 3", "an adduct"], "is_a_saddle": true, "energy_kJ_per_mol": -139.2, "changing_bonds_ang": ["O–H 1.22", "O–H 1.19"]}, {"between": ["an adduct", "an adduct"], "is_a_saddle": true, "energy_kJ_per_mol": -126.1, "changing_bonds_ang": ["N–H 1.32", "O–H 1.19"]}, {"between": ["intermediate 5", "an adduct"], "is_a_saddle": true, "energy_kJ_per_mol": -118.4, "changing_bonds_ang": ["Si–O 2.85"]}, {"between": ["an adduct", "an adduct"], "is_a_saddle": true, "energy_kJ_per_mol": -110.4, "changing_bonds_ang": ["N–H 1.50", "F–H 1.53", "F–H 1.24", "O–H 1.09", "O–H 1.13"]}, {"between": ["intermediate 2", "an adduct"], "is_a_saddle": true, "energy_kJ_per_mol": -109.3, "changing_bonds_ang": ["N–H 1.21", "O–H 1.32"]}, {"between": ["an adduct", "an adduct"], "is_a_saddle": true, "energy_kJ_per_mol": -105.2, "changing_bonds_ang": ["Si–F 2.50", "F–H 1.15", "O–H 1.19"]}, {"between": ["intermediate 4", "an adduct"], "is_a_saddle": true, "energy_kJ_per_mol": -104.2, "changing_bonds_ang": ["Si–O 3.05"]}, {"between": ["an adduct", "an adduct"], "is_a_saddle": true, "energy_kJ_per_mol": -100.0, "changing_bonds_ang": ["Si–O 2.73"]}]}, "starts_in_the_search": 8635, "doubts": ["Some of these results are doubtful; see the notes after them."], "series": ["Si–NHSiH₃, with NH₂ or OSiH₃ on the centre, in which what changes is the number of OSiH₃ groups on the centre", "Si(OSiH₃)(NH₂)₂–NHSiH₃ with each etchant"], "structures_ang": {"the separate cluster": ["N -0.035 -0.396 -2.389", "Si -0.227 -0.539 -0.695", "N -1.629 -1.474 -0.460", "N 1.040 -1.217 0.255", "Si 2.023 -0.392 1.412", "O -0.251 1.017 -0.133", "Si -1.161 2.187 0.565", "H -0.049 -1.234 -2.967", "H 0.623 0.284 -2.763", "H -2.465 -1.341 -1.025", "H -1.845 -1.887 0.443", "H 1.264 -2.199 0.098", "H 1.221 0.198 2.516", "H 2.969 -1.380 1.990", "H 2.813 0.718 0.814", "H -0.248 3.176 1.188", "H -2.047 1.609 1.606", "H -1.997 2.869 -0.455"], "saddle 1": ["N -0.134 -1.202 0.259", "Si 0.893 -0.219 1.430", "N 0.228 -0.263 2.981", "O 2.206 -1.205 1.519", "Si 3.046 -2.598 1.349", "N 1.545 1.141 0.643", "Si 3.157 1.301 0.030", "F -1.088 1.150 1.168", "O 0.112 1.294 -2.766", "P -1.267 1.507 -2.255", "O -1.978 0.121 -2.084", "O -2.145 2.418 -3.225", "O -1.414 2.311 -0.934", "O -4.212 -0.031 -0.850", "O 1.145 -1.193 -2.257", "O -3.380 0.000 1.715", "H -1.046 -0.766 0.085", "H -0.316 -2.151 0.604", "H 0.778 -0.628 3.754", "H -0.512 0.365 3.276", "H 2.337 -3.505 0.411", "H 3.181 -3.266 2.667", "H 4.392 -2.286 0.814", "H 0.931 1.941 0.508", "H 3.496 0.228 -0.940", "H 4.185 1.263 1.102", "H 3.234 2.612 -0.658", "H -1.269 1.798 -0.026", "H 0.342 -1.289 -0.672", "H -2.892 0.109 -1.612", "H -2.064 2.189 -4.167", "H -3.969 -0.030 0.117", "H -4.782 0.744 -0.977", "H 0.840 -0.282 -2.492", "H 2.104 -1.114 -2.139", "H -2.494 0.426 1.580", "H -3.187 -0.890 2.045"], "intermediate 1": ["N -2.038 1.177 0.923", "Si -1.192 -0.606 1.113", "N 0.051 0.165 2.105", "O -2.595 -1.120 1.837", "Si -3.106 -2.503 2.571", "N -1.033 -0.707 -0.630", "Si -0.897 -2.242 -1.465", "F -0.420 -2.134 1.271", "O 2.502 2.764 -1.290", "P 1.314 2.009 -0.630", "O 0.024 2.742 -0.764", "O 1.254 0.593 -1.354", "O 1.732 1.731 0.852", "O -1.995 1.674 -2.347", "O 3.650 -0.878 -1.018", "O 4.769 1.603 -1.058", "H -1.436 1.867 0.448", "H -2.296 1.575 1.831", "H 0.631 -0.503 2.615", "H -0.295 0.849 2.782", "H -2.233 -2.849 3.719", "H -4.480 -2.250 3.066", "H -3.136 -3.638 1.618", "H 3.434 2.327 -1.211", "H -1.864 -3.258 -0.986", "H 0.475 -2.790 -1.362", "H -1.184 -1.959 -2.895", "H 1.070 1.080 1.362", "H 3.662 -1.288 -0.139", "H 0.428 0.062 -1.088", "H -2.907 1.123 0.383", "H -1.248 2.098 -1.866", "H 5.325 1.697 -1.848", "H 2.750 -0.501 -1.109", "H -1.636 1.461 -3.221", "H 4.491 0.649 -1.040", "H -1.572 -0.023 -1.176"], "saddle 2": ["N -2.022 1.179 0.918", "Si -1.193 -0.609 1.108", "N 0.073 0.163 2.092", "O -2.583 -1.100 1.864", "Si -3.110 -2.481 2.594", "N -1.039 -0.717 -0.631", "Si -0.897 -2.252 -1.465", "F -0.429 -2.137 1.274", "O 2.495 2.778 -1.269", "P 1.304 2.007 -0.623", "O 0.013 2.741 -0.772", "O 1.255 0.608 -1.391", "O 1.691 1.693 0.848", "O -1.984 1.659 -2.365", "O 3.649 -0.863 -1.045", "O 4.772 1.618 -1.025", "H -1.422 1.863 0.432", "H -2.267 1.584 1.827", "H 0.657 -0.517 2.583", "H -0.282 0.815 2.797", "H -2.230 -2.851 3.729", "H -4.474 -2.208 3.105", "H -3.168 -3.606 1.630", "H 3.425 2.346 -1.182", "H -1.862 -3.271 -0.986", "H 0.476 -2.797 -1.359", "H -1.183 -1.970 -2.895", "H 0.994 1.011 1.383", "H 3.643 -1.281 -0.170", "H 0.445 0.065 -1.123", "H -2.898 1.127 0.389", "H -1.243 2.089 -1.879", "H 5.335 1.727 -1.807", "H 2.752 -0.482 -1.149", "H -1.614 1.435 -3.231", "H 4.493 0.665 -1.028", "H -1.569 -0.030 -1.181"], "intermediate 2": ["N 0.020 2.387 -0.567", "Si -1.311 1.037 -1.008", "N -1.386 0.604 0.792", "O -0.113 0.245 -1.823", "Si 0.055 -1.189 -2.621", "N -2.376 2.210 -1.652", "Si -3.960 1.929 -2.307", "F -2.448 -0.213 -1.282", "O 1.958 1.090 1.149", "P 2.019 -0.411 1.162", "O 2.737 -0.963 -0.170", "O 2.975 -0.833 2.360", "O 0.707 -1.151 1.225", "O 0.059 2.330 2.714", "O 0.814 -3.844 1.267", "O 3.129 -3.449 2.662", "H 0.812 1.974 -0.037", "H 2.339 -3.728 2.130", "H -2.307 0.239 1.054", "H -0.684 -0.158 0.986", "H -0.143 -2.336 -1.705", "H 1.429 -1.226 -3.171", "H -0.915 -1.281 -3.739", "H -2.071 3.182 -1.679", "H -4.473 3.251 -2.748", "H -3.945 1.019 -3.480", "H -4.903 1.372 -1.305", "H 0.711 -2.859 1.187", "H -1.139 1.354 1.462", "H 0.925 -4.160 0.358", "H 3.071 -1.830 2.487", "H 0.018 1.946 3.602", "H 0.821 1.880 2.275", "H 0.415 2.790 -1.422", "H 3.600 -0.554 -0.351", "H -0.335 3.171 -0.009", "H 3.895 -3.825 2.202"], "saddle 3": ["N -0.921 0.880 1.193", "Si -0.137 -0.851 1.416", "N 0.829 -0.090 2.880", "O -1.349 -1.512 2.319", "Si -2.565 -2.612 2.222", "N -0.410 -1.197 -0.288", "Si 0.032 -2.712 -1.029", "F 1.044 -2.045 1.474", "O 1.133 2.843 -3.140", "P 0.255 2.115 -2.034", "O -1.189 2.372 -2.357", "O 0.623 0.567 -2.288", "O 0.715 2.477 -0.639", "O 2.154 0.521 0.522", "O 3.749 2.673 -2.694", "O -2.818 0.668 -0.991", "H -1.230 1.319 2.065", "H -1.757 0.817 0.580", "H 1.166 -0.831 3.504", "H 0.303 0.570 3.462", "H -3.577 -2.266 3.247", "H -3.188 -2.583 0.876", "H -2.043 -3.975 2.485", "H 2.120 2.788 -2.971", "H -0.381 -3.901 -0.240", "H 1.493 -2.787 -1.265", "H -0.664 -2.765 -2.340", "H 1.658 0.397 2.519", "H 3.981 3.104 -1.856", "H 0.351 -0.021 -1.533", "H -0.299 1.554 0.706", "H 1.757 1.287 0.036", "H -3.718 1.018 -0.927", "H 3.996 1.743 -2.566", "H 2.490 -0.069 -0.167", "H -2.309 1.327 -1.531", "H -1.292 -0.821 -0.649"], "intermediate 3": ["N 1.073 -0.014 0.920", "Si 0.121 -0.760 -0.614", "N -0.808 -1.207 -2.274", "O 1.386 -1.858 -0.961", "Si 2.725 -1.919 -1.887", "N -0.758 -1.972 0.329", "Si -0.209 -3.570 0.619", "F 0.890 0.497 -1.542", "O -0.988 2.946 -0.767", "P 0.319 3.625 -0.403", "O 1.480 3.103 -1.382", "O 0.344 5.116 -0.416", "O 0.816 3.028 1.002", "O -1.221 0.480 -0.302", "O -1.006 2.743 2.871", "O -2.429 0.489 2.075", "H 1.079 1.015 0.949", "H 0.654 -0.337 1.796", "H -1.804 -0.975 -2.226", "H -0.430 -0.726 -3.096", "H 3.739 -0.921 -1.455", "H 3.316 -3.275 -1.759", "H 2.412 -1.675 -3.321", "H -3.397 0.565 2.047", "H -1.238 -4.241 1.465", "H 1.079 -3.650 1.360", "H -0.051 -4.405 -0.605", "H -0.749 -2.211 -2.460", "H -1.095 1.487 -0.529", "H 1.409 2.132 -1.524", "H 2.050 -0.319 0.938", "H -1.699 0.437 0.572", "H -1.566 1.968 2.631", "H -1.619 3.492 2.926", "H 0.096 2.963 1.705", "H -2.250 -0.303 2.609", "H -1.673 -1.747 0.711"], "saddle 4": ["N -0.726 1.135 1.305", "Si 0.173 -0.578 1.163", "N 0.848 -0.259 2.972", "O -1.164 -1.355 1.870", "Si -2.612 -2.071 1.718", "N -0.355 -0.782 -0.597", "Si -0.276 -2.379 -1.332", "F 1.147 -1.956 1.090", "O 1.709 2.943 -3.060", "P 0.714 2.272 -1.984", "O -0.651 2.820 -2.290", "O 0.813 0.726 -2.278", "O 1.238 2.535 -0.579", "O 1.708 0.383 0.654", "O 3.148 -0.547 -1.373", "O -2.546 1.385 -0.947", "H -1.190 1.232 2.213", "H -1.472 1.237 0.589", "H 1.480 -1.016 3.249", "H 0.094 -0.244 3.666", "H -2.510 -3.526 2.004", "H -3.568 -1.471 2.684", "H -3.166 -1.901 0.348", "H 2.646 2.729 -2.912", "H -0.819 -3.451 -0.463", "H 1.119 -2.703 -1.697", "H -1.098 -2.327 -2.567", "H 1.379 0.611 3.074", "H 2.481 -0.084 -1.926", "H 0.304 0.061 -1.508", "H -0.128 1.960 1.184", "H 1.561 1.296 0.190", "H -3.341 1.919 -0.803", "H 3.967 -0.040 -1.482", "H 2.325 -0.098 0.029", "H -1.931 1.957 -1.475", "H -1.303 -0.412 -0.730"], "intermediate 4": ["N 0.659 1.230 -1.636", "Si -0.038 1.707 0.097", "N 0.636 3.523 -0.146", "O -1.510 2.186 -0.647", "Si -2.917 2.839 -0.134", "N -0.737 -0.108 0.310", "Si -1.040 -0.720 1.978", "F -0.580 2.125 1.655", "O 1.848 -2.580 0.929", "P 2.361 -1.999 -0.476", "O 3.322 -2.932 -1.138", "O 3.145 -0.693 -0.012", "O 1.141 -1.578 -1.286", "O 1.507 1.205 0.727", "O -0.963 -3.264 -1.489", "O 0.110 -4.576 0.650", "H 0.901 0.220 -1.688", "H -0.017 1.422 -2.380", "H 0.250 4.144 0.572", "H 1.655 3.584 -0.065", "H -3.776 3.070 -1.323", "H -3.636 1.930 0.797", "H -2.703 4.140 0.553", "H 1.224 -3.361 0.842", "H -2.242 -0.039 2.494", "H 0.150 -0.461 2.806", "H -1.292 -2.173 1.865", "H 0.377 3.934 -1.048", "H -0.210 -2.618 -1.467", "H -0.089 -0.761 -0.177", "H 1.519 1.735 -1.873", "H 1.607 1.343 1.679", "H 0.524 -5.395 0.338", "H -1.742 -2.751 -1.227", "H 2.532 0.052 0.284", "H -0.369 -4.209 -0.137", "H -1.609 -0.172 -0.228"], "saddle 5": ["N 2.732 0.586 1.251", "Si 1.549 0.027 -0.171", "N 0.164 -0.219 -1.421", "O 2.699 -0.843 -0.952", "Si 3.230 -2.333 -1.388", "N -0.423 1.895 1.386", "Si -0.199 3.559 1.004", "F 1.681 1.574 -0.712", "O -3.052 -2.079 -0.684", "P -3.000 -0.823 0.315", "O -1.960 -1.260 1.459", "O -2.421 0.375 -0.412", "O -4.352 -0.689 0.930", "O 0.666 -0.917 0.897", "O -0.630 -3.019 -1.492", "O -3.619 2.813 -0.251", "H 3.537 1.100 0.877", "H 3.114 -0.192 1.801", "H -0.019 -1.222 -1.590", "H 0.380 0.214 -2.324", "H 2.583 -2.749 -2.656", "H 2.911 -3.322 -0.329", "H 4.696 -2.263 -1.582", "H -2.168 -2.404 -1.002", "H 1.161 3.975 1.436", "H -0.337 3.729 -0.461", "H -1.158 4.500 1.656", "H -0.751 0.163 -1.099", "H -0.640 -3.583 -2.281", "H -1.179 1.395 0.912", "H 2.264 1.217 1.911", "H -1.009 -1.122 1.210", "H -3.696 3.017 0.692", "H -0.210 -3.555 -0.801", "H 1.013 -1.060 1.789", "H -3.194 1.920 -0.279", "H -0.366 1.598 2.359"], "the products' complex": ["N -0.482 0.565 1.302", "Si 1.160 1.425 0.826", "N 2.724 2.477 0.347", "O 1.841 1.033 2.267", "Si 2.697 -0.053 3.151", "N -1.041 -0.098 -3.214", "Si -0.491 1.645 -3.168", "F 0.334 2.841 0.805", "O -0.281 -4.019 -0.868", "P -0.621 -2.599 -0.499", "O -2.111 -2.282 -0.418", "O 0.137 -1.557 -1.346", "O -0.118 -2.335 1.052", "O 1.403 0.536 -0.516", "O -3.370 -2.433 1.982", "O -2.897 0.281 -0.326", "H -0.838 0.921 2.193", "H -1.244 0.684 0.613", "H 3.567 1.897 0.290", "H 2.922 3.218 1.027", "H 2.257 -1.433 2.824", "H 4.144 0.081 2.852", "H 2.458 0.225 4.586", "H 0.822 -2.541 1.184", "H -0.876 2.164 -1.847", "H -1.212 2.320 -4.265", "H 0.963 1.614 -3.395", "H 2.623 2.932 -0.566", "H -2.727 -2.799 2.607", "H -2.058 -0.189 -3.088", "H -0.361 -0.455 1.413", "H -2.884 -2.401 1.118", "H -3.267 0.557 -1.177", "H -0.585 -0.713 -2.444", "H 0.871 -0.288 -0.747", "H -2.633 -0.672 -0.442", "H -0.825 -0.549 -4.114"], "saddle 6": ["N 0.706 -1.810 0.622", "Si -0.761 -0.848 0.191", "N -1.389 -0.067 1.691", "O -1.845 -1.985 -0.167", "Si -2.632 -3.420 -0.366", "N -0.643 0.153 -1.144", "Si -1.299 -0.135 -2.737", "F -1.593 2.500 1.396", "O 0.473 2.821 -0.041", "P 1.675 2.047 0.688", "O 2.851 2.043 -0.243", "O 2.064 2.950 1.949", "O 1.144 0.717 1.162", "O -0.122 3.169 3.467", "O 2.719 0.365 -2.360", "O 2.007 -2.176 -1.750", "H 1.343 -1.220 1.180", "H 2.808 -2.720 -1.713", "H -0.757 -0.175 2.495", "H -2.302 -0.452 1.968", "H -1.684 -4.529 -0.111", "H -3.758 -3.477 0.593", "H -3.136 -3.484 -1.755", "H -0.176 1.055 -1.027", "H -2.776 0.003 -2.765", "H -0.954 -1.501 -3.196", "H -0.695 0.875 -3.635", "H -0.314 4.078 3.743", "H -1.508 1.002 1.565", "H 3.566 0.448 -2.823", "H 1.301 3.061 2.592", "H -0.772 2.969 2.741", "H -0.391 2.761 0.487", "H 1.239 -2.054 -0.268", "H 2.785 0.978 -1.580", "H 0.509 -2.683 1.127", "H 2.319 -1.259 -1.976"], "intermediate 5": ["N 0.584 -1.036 1.460", "Si 0.223 0.799 0.876", "N -0.178 2.588 0.193", "O 1.686 0.854 0.135", "Si 2.730 0.720 -1.117", "N 0.001 1.294 2.507", "Si -0.351 2.807 3.285", "F -2.176 -2.314 1.587", "O -0.145 -0.965 -2.009", "P -1.506 -0.573 -1.292", "O -2.271 0.311 -2.223", "O -2.216 -1.826 -0.792", "O -1.088 0.244 -0.001", "O -1.191 -4.355 -1.141", "O -0.657 2.493 -2.686", "O 1.100 -2.944 -0.809", "H 1.346 -1.086 2.143", "H 1.903 -3.289 -1.227", "H -1.091 2.955 0.484", "H 0.525 3.296 0.429", "H 3.985 1.412 -0.738", "H 3.026 -0.705 -1.396", "H 2.172 1.355 -2.335", "H 0.114 0.551 3.197", "H 0.676 3.837 2.978", "H -1.661 3.358 2.851", "H -0.379 2.553 4.744", "H -1.328 -4.694 -2.038", "H -0.228 2.564 -0.845", "H -1.271 1.721 -2.611", "H -1.644 -3.478 -1.123", "H 0.396 -3.632 -0.929", "H -2.204 -2.102 0.599", "H -0.241 -1.475 1.886", "H 0.127 2.141 -3.133", "H 0.860 -1.656 0.684", "H 0.372 -1.722 -1.593"], "saddle 7": ["N -0.747 2.499 -1.423", "Si -0.473 1.216 0.025", "N 1.205 0.888 -0.824", "O 0.146 2.316 1.108", "Si -0.438 2.972 2.498", "N -2.196 1.116 0.245", "Si -3.028 -0.168 1.046", "F -0.886 -0.280 -2.035", "O 0.499 -1.199 3.046", "P 0.679 -1.341 1.454", "O 0.234 -2.706 1.000", "O -0.316 -0.288 0.846", "O 2.103 -0.937 1.172", "O 3.543 -2.177 -0.751", "O -0.473 -2.540 -1.540", "O 1.856 -3.053 -2.684", "H -2.802 1.812 -0.183", "H -1.487 3.172 -1.199", "H 1.797 0.309 -0.202", "H 1.078 0.366 -1.698", "H -1.566 3.895 2.216", "H -0.902 1.918 3.433", "H 0.666 3.734 3.127", "H -0.383 -1.455 3.364", "H -2.640 -0.342 2.469", "H -2.903 -1.490 0.381", "H -4.472 0.200 1.024", "H 1.734 1.738 -1.039", "H 0.077 3.061 -1.662", "H 3.019 -1.724 -0.041", "H -1.038 2.012 -2.278", "H 4.187 -1.517 -1.051", "H 1.987 -2.512 -3.478", "H -0.256 -2.635 -0.560", "H 0.386 -2.760 -2.016", "H 2.507 -2.704 -2.018", "H -0.698 -1.397 -1.773"], "intermediate 6": ["N 1.941 0.928 0.306", "Si 0.503 -0.389 0.546", "N -0.357 0.921 1.709", "O 1.358 -1.446 -0.563", "Si 2.485 -2.610 -0.285", "N -0.866 -1.558 0.815", "Si -1.118 -2.410 2.302", "F 1.389 -0.940 1.907", "O -2.241 0.211 -2.371", "P -0.673 0.280 -2.271", "O -0.160 1.341 -3.183", "O -0.134 -1.159 -2.673", "O -0.310 0.475 -0.788", "O 0.089 3.854 -2.175", "O 0.464 3.471 0.497", "O -3.246 -0.486 -0.095", "H 2.365 0.816 -0.618", "H -2.700 -0.107 -1.514", "H -0.203 1.893 1.398", "H -1.371 0.781 1.720", "H 2.815 -3.219 -1.598", "H 3.723 -2.036 0.300", "H 1.975 -3.672 0.617", "H -0.930 -2.203 0.023", "H -0.076 -3.411 2.655", "H -1.209 -1.432 3.415", "H -2.409 -3.145 2.218", "H -2.415 -0.867 0.327", "H -0.038 0.857 2.679", "H 0.303 3.665 -0.463", "H 0.531 -1.462 -1.982", "H -0.025 2.950 -2.565", "H -0.728 4.327 -2.394", "H 1.619 1.908 0.364", "H 0.834 4.282 0.874", "H 2.691 0.810 0.992", "H -3.879 -1.219 -0.126"], "saddle 8": ["N 0.249 2.296 -0.523", "Si -0.858 0.752 -0.815", "N -1.404 0.920 1.016", "O 0.251 0.276 -1.983", "Si 0.508 -1.090 -2.848", "N -2.137 1.634 -1.600", "Si -3.640 0.999 -2.151", "F -1.667 -0.726 -0.816", "O 2.450 1.286 1.061", "P 2.143 -0.181 0.929", "O 3.042 -0.852 -0.226", "O 2.594 -0.881 2.278", "O 0.721 -0.525 0.573", "O 0.526 2.357 2.751", "O -0.229 -3.010 1.012", "O 2.008 -3.425 2.474", "H 1.116 2.064 -0.001", "H 1.163 -3.413 1.949", "H -2.293 1.430 1.058", "H -1.569 -0.003 1.425", "H 0.714 -2.283 -1.993", "H 1.727 -0.875 -3.667", "H -0.630 -1.362 -3.764", "H -1.963 2.605 -1.854", "H -4.409 2.117 -2.757", "H -3.498 -0.068 -3.179", "H -4.451 0.422 -1.045", "H 0.049 -2.077 0.814", "H -0.744 1.405 1.653", "H -1.027 -2.927 1.555", "H 2.408 -1.874 2.341", "H 0.594 1.974 3.638", "H 1.314 2.017 2.266", "H 0.545 2.678 -1.425", "H 3.998 -0.715 -0.113", "H -0.214 3.056 -0.014", "H 2.611 -4.001 1.980"], "intermediate 7": ["N 2.237 1.160 -0.057", "Si 0.904 -0.133 0.526", "N 0.251 1.208 1.762", "O 1.502 -1.282 -0.631", "Si 2.769 -2.336 -0.619", "N -0.392 -1.398 1.205", "Si -0.963 -2.708 0.097", "F 2.001 -0.639 1.716", "O -1.791 1.058 -2.499", "P -0.362 0.959 -2.049", "O 0.473 2.214 -2.166", "O 0.351 -0.232 -2.873", "O -0.311 0.450 -0.561", "O -2.590 0.343 1.798", "O 0.185 3.717 0.140", "O -3.652 0.292 -0.701", "H 2.523 1.824 0.668", "H -2.977 0.581 -1.373", "H 0.257 2.146 1.322", "H -0.733 1.045 2.019", "H 2.730 -3.080 -1.900", "H 4.054 -1.595 -0.524", "H 2.684 -3.297 0.506", "H -1.238 -0.870 1.510", "H -2.166 -3.282 0.742", "H -1.310 -2.130 -1.209", "H 0.090 -3.736 0.006", "H -0.020 -1.822 2.065", "H 0.791 1.262 2.630", "H 0.223 3.270 -0.741", "H 0.886 -0.786 -2.254", "H -3.265 0.028 2.417", "H -3.025 0.355 0.905", "H 3.096 0.697 -0.366", "H -0.697 4.117 0.178", "H 1.893 1.717 -0.857", "H -4.408 0.883 -0.831"]}, "notes_on_the_results": {"doubts": ["A side branch leads to intermediate 6, with another of the molecules bound to the centre. By a scan on the learned potential, with ωB97M-V's energy at its top, breaking the named bond from there, or one like it, is easier than returning to the path. That rival reaction may well be the main one, and the barrier leaves its branch out."]}, "run_times": ["search by a learned potential (OrbMol-v2) plus a model of solvation (37 atoms): 1,158 s on 32 vCPUs (Intel Xeon).", "convergence of saddles, with the descents to their ends, by B3LYP-D4 in C-PCM water, in PySCF, 17 runs (37 atoms): 599 to 3,403 s each on 16 vCPUs (AMD EPYC, Intel Xeon).", "relaxation of the lowest candidates by B3LYP-D4 in C-PCM water, in PySCF, 9 runs (37 atoms): 419 to 2,193 s each on 16 vCPUs (AMD EPYC).", "vibrations by B3LYP-D4 in C-PCM water, in PySCF, 34 runs (37 atoms): 710 to 1,769 s each on 32 vCPUs (AMD EPYC, Intel Xeon).", "def2-TZVPD single points in PySCF, in four functionals in SMD water, and in ωB97M-V also in C-PCM and a vacuum, 22 runs (37 atoms): 1,160 to 2,562 s each on 8 vCPUs (AMD EPYC, Intel Xeon).", "search by a learned potential (OrbMol-v2) plus a model of solvation, 3 runs (13 to 19 atoms): 86 to 689 s each on 16 vCPUs (AMD EPYC, Intel Xeon).", "relaxation of the lowest candidates by B3LYP-D4 in C-PCM water, in PySCF, 2 runs (18 to 19 atoms): 219 to 320 s each on 8 vCPUs (AMD EPYC).", "vibrations by B3LYP-D4 in C-PCM water, in PySCF, 2 runs (18 to 19 atoms): 297 to 299 s each on 16 vCPUs (AMD EPYC).", "search by a learned potential (OrbMol-v2) plus a model of solvation, 2 runs (2 to 7 atoms): 11 to 22 s each on 4 vCPUs (AMD EPYC).", "relaxation of the lowest candidates by B3LYP-D4 in C-PCM water, in PySCF, 3 runs (2 to 13 atoms): 12 to 127 s each on 4 vCPUs (AMD EPYC).", "vibrations by B3LYP-D4 in C-PCM water, in PySCF, 3 runs (2 to 13 atoms): 7 to 357 s each on 4 vCPUs (AMD EPYC).", "def2-TZVPD single points in PySCF, in four functionals in SMD water, and in ωB97M-V also in C-PCM and a vacuum, 5 runs (2 to 19 atoms): 11 to 360 s each on 4 vCPUs (AMD EPYC, Intel Xeon)."]}